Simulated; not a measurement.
{"material": "amorphous SiO₂/largely crystalline HfO₂ with an oxide layer of 75% C and 25% La", "family": "dipole layers between amorphous silica and largely crystalline hafnia", "design": {"dopant": "La", "codopant": "C", "share": 75}, "added_cations_1e14_per_cm2": {"C": 5.44, "La": 1.81}, "method": "Learned potentials made this structure. NEP89 quenched the two films, and PET-MAD relaxed them, and then, with every mass set to 25 u, melted the middle of the stack at 5000 K, held it at 3200 K for 4.5 ps, cooled it to 1400 K in 9 ps and then to 100 K, and relaxed it. r²SCAN at 500 eV (PAW, Γ point, dipole correction) then relaxed it for up to 12 steps, towards 0.12 eV/Å. Atoms tagged 0 stayed where the potentials put them, and those tagged 2 moved as one body. The undoped stacks' and crystalline oxides' values were calculated beforehand in the DFT code, with the same PAW files. A threshold shift is the vacuum step of a blank, which is the same stack with a layer of HfO₂, less this stack's. In trials with C alone, no chain of bonds joined the silica to the hafnia in 12 of 16 cells. The shift of such a cell is that of two separate faces with the oxide between them, and not of a bonded gate stack. About half of the carbon was free CO₂.", "check_against_measurements": "This method missed its check: for six elements, differences between mean shifts were 0.32 V off, where 0.25 was allowed and predicting no change gives 0.44. That supports a large change's direction, and not its size. The other quantities are unchecked.", "limits": "There is no silicon channel, gate metal or fixed charge, and the layer was put at the interface by hand. The potentials have no explicit long-range electrostatics. PET-MAD's energies favour large dipoles more than r²SCAN's do, so it probably exaggerates differences between layers. The slab's free faces can set its gap. The melt's height is fixed by an assumed volume for each oxide, which the added thickness mostly repeats.", "note": "This is one small glass. Its step scatters from glass to glass by 0.6 to 1.2 V, depending on the layer, so only the mean of many is a prediction. A state's shares are as the DFT code divides it among the atoms, and another division would give other shares.", "zero_of_the_shifts": "The blank only adds HfO₂ to HfO₂, which should shift nothing, yet its vacuum step lies 0.26 ± 0.05 V from that of the stack with no layer, for an unknown cause. So the zero of these shifts is unsure by about that much, and those from the blank were mostly more negative than the measured ones.", "r2SCAN": {"vacuum_step_hafnia_less_silica_eV": -1.357, "slab_gap_eV": 4.195, "highest_filled_state_shares": {"O": 0.94, "Si": 0.02, "Hf": 0.0, "La": 0.03, "C": 0.0}, "lowest_empty_state_shares": {"O": 0.41, "Si": 0.0, "Hf": 0.59, "La": 0.0, "C": 0.0}, "threshold_shift_V": -0.227, "largest_force_left_eV_per_angstrom": 2.484, "dopants": {"C": {"effective_coordination_number": 2.3, "oxygen_bond_angstrom": 1.198, "share_of_its_oxygens_on_Si": 0.07, "share_of_its_oxygens_on_Hf": 0.43}, "La": {"effective_coordination_number": 6.12, "oxygen_bond_angstrom": 2.47, "share_of_its_oxygens_on_Si": 0.44, "share_of_its_oxygens_on_Hf": 0.44}}, "Si_O_Si_bridges": 47, "oxygens_on_one_Si": 3, "O_O_bonds": 0}, "structure_from_the_learned_potentials": {"cell_angstrom": [10.5, 10.5, 30.0], "elements": "O O Si O O O O Si O O O Si O O O Si O Si Si O O O O O O O Si O Si Si O O O Si O O Si O Si O Si O O O O Si O O Si O Si O O O O Si O O Si O O Si Si O O Si Si O Si Si O O O Hf O Hf O Hf Hf Hf Hf Hf O O O O O Hf O O O O O O O Hf O Hf O Hf O Hf O O Hf O Hf O Hf O O O Hf O O O O Hf O O O O O Hf O Hf Hf O O O Hf O Hf O O O O Hf O Hf O O O O O O La O O O O O O C O C C C C O O C O La O O O", "tags": "01110110011110011111010011011001010100000110011000001100011110110000110111122212122222121112121122212221112212111122212212121121121111112222212111111111111111111111111", "positions_angstrom": [[8.967, 6.445, 8.227], [8.662, 0.868, 10.571], [1.406, 3.192, 11.985], [4.873, 6.708, 9.871], [9.405, 0.626, 8.113], [8.627, 5.899, 12.473], [9.178, 4.765, 10.275], [9.169, 3.607, 6.358], [5.308, 5.463, 5.399], [1.197, 5.255, 16.591], [7.366, 8.456, 12.626], [7.546, 6.991, 11.868], [4.043, 7.826, 12.096], [7.286, 8.563, 7.991], [1.901, 3.538, 7.64], [2.146, 0.308, 11.156], [5.781, 9.947, 10.98], [2.056, 4.336, 9.043], [9.725, 0.05, 9.615], [2.846, 9.813, 9.917], [4.008, 9.13, 7.48], [3.653, 4.654, 9.123], [6.119, 5.39, 7.832], [0.86, 5.498, 8.9], [3.71, 1.172, 11.386], [0.213, 10.467, 16.139], [3.455, 10.267, 8.475], [8.132, 3.139, 12.055], [3.662, 8.957, 13.12], [6.698, 5.622, 6.28], [3.082, 10.198, 5.318], [0.664, 0.212, 10.31], [2.336, 0.606, 7.651], [6.434, 9.784, 12.461], [7.866, 4.524, 5.933], [1.452, 1.582, 12.141], [9.377, 0.523, 6.486], [7.292, 7.122, 5.924], [1.704, 3.716, 6.037], [3.676, 7.601, 5.184], [1.979, 0.696, 6.056], [2.425, 9.823, 12.554], [6.149, 6.24, 12.097], [3.804, 6.419, 7.364], [4.608, 0.813, 8.998], [3.765, 4.572, 13.493], [6.22, 1.984, 10.742], [8.884, 2.026, 6.034], [8.414, 7.812, 8.901], [9.402, 3.874, 7.943], [4.685, 5.792, 8.555], [0.396, 0.261, 5.909], [1.739, 3.538, 10.421], [4.442, 2.872, 17.54], [2.661, 4.949, 5.474], [9.754, 5.168, 8.848], [0.123, 4.007, 5.676], [0.029, 3.96, 12.382], [7.63, 1.696, 11.513], [3.79, 5.312, 12.027], [7.765, 7.295, 10.309], [7.172, 8.71, 6.357], [9.093, 4.436, 11.838], [2.388, 3.672, 13.199], [8.358, 9.813, 5.988], [4.127, 9.036, 5.863], [3.829, 6.07, 5.781], [2.122, 2.226, 5.481], [4.694, 6.498, 11.469], [5.062, 0.869, 10.52], [5.762, 9.239, 5.691], [9.479, 8.933, 9.407], [9.112, 4.509, 19.072], [7.301, 3.404, 19.208], [5.41, 1.631, 15.965], [3.864, 9.4, 23.281], [0.362, 5.519, 24.761], [2.111, 1.564, 24.384], [3.813, 8.432, 19.264], [7.36, 4.156, 23.291], [5.593, 6.017, 20.572], [2.112, 6.816, 24.389], [9.102, 5.567, 22.809], [7.364, 7.964, 24.816], [9.1, 0.316, 22.798], [0.362, 7.962, 24.812], [5.059, 6.999, 18.714], [0.362, 4.153, 23.286], [7.331, 10.018, 21.103], [0.163, 6.887, 20.579], [0.213, 2.214, 17.644], [5.615, 8.286, 23.0], [8.722, 1.994, 19.668], [2.111, 5.566, 22.806], [7.854, 8.112, 16.664], [0.503, 8.499, 19.425], [7.359, 2.711, 24.814], [7.361, 9.402, 23.281], [9.108, 3.04, 22.997], [8.991, 5.725, 20.742], [9.111, 8.286, 22.997], [0.361, 9.401, 23.283], [7.356, 0.269, 24.755], [0.473, 4.37, 21.042], [1.872, 1.236, 17.278], [0.456, 9.559, 21.148], [9.108, 1.566, 24.383], [5.61, 3.04, 23.0], [2.165, 0.573, 20.711], [5.613, 5.568, 22.808], [3.874, 4.466, 21.19], [5.578, 4.576, 19.157], [0.079, 2.989, 19.455], [5.937, 2.092, 19.851], [3.863, 0.266, 24.754], [2.113, 3.037, 22.994], [0.362, 2.71, 24.807], [9.154, 0.262, 20.62], [5.609, 0.317, 22.796], [3.862, 7.961, 24.812], [7.425, 6.866, 20.49], [2.112, 8.287, 22.997], [9.803, 7.335, 17.644], [5.613, 6.815, 24.394], [9.099, 1.205, 15.032], [4.034, 3.141, 19.661], [5.61, 1.562, 24.384], [3.448, 8.17, 16.838], [7.387, 4.326, 21.123], [0.354, 0.269, 24.754], [5.487, 0.322, 20.645], [9.444, 9.633, 19.022], [2.149, 5.797, 20.585], [2.093, 7.235, 18.984], [2.286, 2.043, 19.131], [0.367, 1.547, 20.827], [7.359, 5.52, 24.771], [9.111, 6.817, 24.393], [3.859, 2.709, 24.814], [3.862, 4.153, 23.288], [2.109, 0.314, 22.801], [2.613, 4.62, 19.007], [3.862, 5.519, 24.763], [5.042, 9.968, 18.95], [2.365, 2.268, 15.808], [3.829, 1.65, 21.048], [3.814, 5.587, 17.109], [2.011, 9.896, 18.961], [10.294, 8.29, 14.099], [6.684, 2.877, 17.3], [3.743, 9.597, 21.119], [4.88, 3.436, 13.668], [2.962, 10.173, 15.976], [3.233, 8.941, 15.867], [3.66, 5.453, 14.843], [5.524, 2.424, 16.905], [8.815, 7.75, 17.166], [0.455, 7.606, 13.43], [0.28, 5.001, 15.923], [3.819, 7.02, 20.893], [7.255, 0.658, 12.759], [9.895, 0.605, 15.588], [3.261, 8.394, 14.644], [3.737, 1.612, 14.095], [9.846, 4.79, 15.286], [1.128, 6.921, 12.786], [5.064, 9.798, 13.442]]}, "structure_after_r2SCAN": {"cell_angstrom": [10.5, 10.5, 30.0], "elements": "O O Si O O O O Si O O O Si O O O Si O Si Si O O O O O O O Si O Si Si O O O Si O O Si O Si O Si O O O O Si O O Si O Si O O O O Si O O Si O O Si Si O O Si Si O Si Si O O O Hf O Hf O Hf Hf Hf Hf Hf O O O O O Hf O O O O O O O Hf O Hf O Hf O Hf O O Hf O Hf O Hf O O O Hf O O O O Hf O O O O O Hf O Hf Hf O O O Hf O Hf O O O O Hf O Hf O O O O O O La O O O O O O C O C C C C O O C O La O O O", "tags": "01110110011110011111010011011001010100000110011000001100011110110000110111122212122222121112121122212221112212111122212212121121121111112222212111111111111111111111111", "positions_angstrom": [[8.967, 6.445, 8.227], [8.65, 0.851, 10.586], [1.359, 3.151, 11.913], [4.96, 6.694, 9.848], [9.405, 0.626, 8.113], [8.588, 5.867, 12.48], [9.158, 4.77, 10.268], [9.169, 3.607, 6.358], [5.308, 5.463, 5.399], [0.956, 4.942, 15.835], [7.454, 8.501, 12.614], [7.56, 7.019, 11.879], [3.834, 7.655, 11.94], [7.286, 8.563, 7.991], [1.901, 3.538, 7.64], [2.116, 0.266, 11.096], [5.779, 9.926, 10.956], [2.046, 4.338, 9.031], [9.701, 0.047, 9.606], [2.829, 9.776, 9.885], [4.008, 9.13, 7.48], [3.632, 4.678, 9.127], [6.119, 5.39, 7.832], [0.86, 5.498, 8.9], [3.673, 1.127, 11.348], [-0.395, 10.052, 15.912], [3.455, 10.267, 8.475], [8.096, 3.124, 12.038], [3.59, 8.814, 12.967], [6.698, 5.622, 6.28], [3.082, 10.198, 5.318], [0.654, 0.21, 10.256], [2.336, 0.606, 7.651], [6.415, 9.75, 12.446], [7.866, 4.524, 5.933], [1.415, 1.54, 12.098], [9.377, 0.523, 6.486], [7.292, 7.122, 5.924], [1.704, 3.716, 6.037], [3.676, 7.601, 5.184], [1.979, 0.696, 6.056], [2.387, 9.768, 12.467], [6.122, 6.386, 12.169], [3.804, 6.419, 7.364], [4.608, 0.813, 8.998], [3.85, 4.367, 13.322], [6.199, 1.971, 10.735], [8.884, 2.026, 6.034], [8.414, 7.812, 8.901], [9.402, 3.874, 7.943], [4.685, 5.792, 8.555], [0.396, 0.261, 5.909], [1.698, 3.475, 10.357], [4.014, 2.685, 17.062], [2.661, 4.949, 5.474], [9.754, 5.168, 8.848], [0.123, 4.007, 5.676], [-0.005, 3.919, 12.344], [7.596, 1.674, 11.516], [4.002, 5.079, 11.862], [7.783, 7.287, 10.318], [7.172, 8.71, 6.357], [9.056, 4.415, 11.82], [2.369, 3.655, 13.076], [8.358, 9.813, 5.988], [4.127, 9.036, 5.863], [3.829, 6.07, 5.781], [2.122, 2.226, 5.481], [4.709, 6.421, 11.419], [5.053, 0.854, 10.518], [5.762, 9.239, 5.691], [9.476, 8.93, 9.405], [8.615, 4.223, 18.65], [6.816, 3.13, 18.796], [5.032, 1.168, 15.795], [3.371, 9.098, 22.842], [-0.13, 5.217, 24.322], [1.618, 1.261, 23.945], [3.343, 8.152, 18.884], [6.867, 3.854, 22.852], [5.126, 5.725, 20.185], [1.62, 6.514, 23.95], [8.61, 5.264, 22.37], [6.872, 7.662, 24.376], [8.607, 0.013, 22.359], [-0.131, 7.659, 24.372], [4.657, 6.758, 18.375], [-0.131, 3.851, 22.847], [6.84, 9.727, 20.669], [-0.34, 6.598, 20.132], [-0.4, 1.848, 17.274], [5.122, 7.983, 22.561], [8.203, 1.714, 19.31], [1.618, 5.263, 22.366], [7.561, 7.816, 16.027], [0.015, 8.205, 18.977], [6.867, 2.409, 24.374], [6.869, 9.1, 22.842], [8.616, 2.737, 22.558], [8.506, 5.44, 20.315], [8.618, 7.984, 22.558], [-0.132, 9.099, 22.843], [6.864, -0.033, 24.316], [-0.022, 4.079, 20.619], [1.26, 0.878, 16.896], [-0.039, 9.248, 20.703], [8.615, 1.263, 23.944], [5.118, 2.737, 22.56], [1.67, 0.283, 20.279], [5.121, 5.266, 22.368], [3.376, 4.146, 20.754], [5.087, 4.31, 18.745], [-0.439, 2.696, 19.048], [5.437, 1.801, 19.363], [3.371, -0.036, 24.315], [1.621, 2.734, 22.555], [-0.13, 2.407, 24.367], [8.66, -0.045, 20.178], [5.116, 0.014, 22.356], [3.37, 7.658, 24.372], [6.955, 6.593, 20.105], [1.62, 7.984, 22.558], [9.379, 6.982, 17.201], [5.121, 6.513, 23.955], [8.119, 0.59, 15.453], [3.531, 2.847, 19.203], [5.117, 1.26, 23.945], [3.028, 7.93, 16.592], [6.879, 4.048, 20.694], [-0.139, -0.034, 24.315], [5.007, 0.051, 20.206], [8.953, 9.343, 18.568], [1.661, 5.501, 20.156], [1.628, 6.95, 18.602], [1.777, 1.749, 18.686], [-0.126, 1.241, 20.397], [6.866, 5.217, 24.332], [8.618, 6.514, 23.954], [3.366, 2.406, 24.374], [3.369, 3.85, 22.849], [1.616, 0.011, 22.362], [2.114, 4.327, 18.58], [3.369, 5.216, 24.324], [4.581, 9.674, 18.535], [1.804, 1.985, 15.507], [3.34, 1.361, 20.594], [3.507, 5.35, 16.79], [1.513, 9.608, 18.536], [10.423, 7.6, 14.334], [6.255, 2.703, 16.853], [3.258, 9.315, 20.694], [4.8, 3.119, 13.591], [2.471, 9.897, 15.682], [2.872, 8.703, 15.614], [3.779, 5.345, 14.589], [5.118, 2.148, 16.547], [8.455, 7.426, 16.626], [0.481, 7.17, 13.405], [-0.028, 4.419, 15.478], [3.338, 6.711, 20.503], [7.201, 0.642, 12.753], [9.096, 0.106, 15.715], [3.123, 8.18, 14.421], [3.4, 1.422, 13.974], [9.468, 3.959, 15.132], [1.042, 6.749, 12.482], [5.002, 9.602, 13.342]]}, "run_times": ["melt and quench of 2 cells with the learned potential PET-MAD, 64 runs (167 atoms): 2,798 to 6,594 s each on 4 vCPUs (AMD EPYC, Intel Xeon).", "r²SCAN relaxation, 121 runs (167 atoms): 194 to 1,022 s each on 16 vCPUs (AMD EPYC, Intel Xeon).", "HSE06 single point, 4 runs (167 atoms): 457 to 934 s each on 16 vCPUs (AMD EPYC, Intel Xeon)."]}